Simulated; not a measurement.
{"formula": "RbNaLiBi", "space_group": "R3m", "property": "band gap", "method": {"name": "HSE06, without phonons or spin–orbit coupling, but for the values that name the coupling", "program": "dft", "known_error": "In our tests on 27 semiconductors to which it gave under 1 eV, HSE06 missed the measured gap by 0.2 eV on average."}, "notes": ["The change that spin–orbit coupling makes to the gap is from HSE06 made self-consistent with it.", "In our tests on 16 gaps under 4 eV, HSE06 with the coupling was 0.2 eV narrower than measured on average, and it can be 1 eV narrower in an ionic crystal.", "Coordinates of k are in the reciprocal axes of the conventional cell."], "caution": "Some of these results are doubtful; see the notes after them.", "values": {"band_gap_eV": 0.23, "gap_type": "indirect", "valence_top_at": "zone-boundary point k = (0, 0, 1.5)", "conduction_bottom_at": "Γ", "least_direct_gap_eV": 0.27, "least_direct_gap_at": "Γ", "band_gap_with_spin_orbit_eV": 0.0}, "structure": {"cell": {"a": 5.139, "c": 19.258}, "sites": [["Rb", "3a", 0, 0, 0], ["Na", "3a", 0, 0, 0.1849], ["Li", "3a", 0, 0, 0.4663], ["Bi", "3a", 0, 0, 0.7968]], "relaxed_in": "r²SCAN+rVV10", "starting_structure": "a calculated one from the Alexandria database"}, "ground_state": {"method": "r²SCAN+rVV10", "program": "dft", "energy_above_hull_meV_per_atom": 56, "band_gap_eV": 0.09, "band_gap_with_spin_orbit_eV": 0.0, "magnetic_order": "none"}, "notes_on_the_results": {"notes": ["With the coupling, any gap is under 0.05 eV."]}, "run_times": {"this_property": ["HSE06 single point with band energies, 3 runs (4 atoms, 108 k-points): from 20 s (bands at 4 k-points) to 29 s (bands at 3 k-points) on 16 vCPUs (Intel Xeon), summing to 76 s.", "HSE06+SOC single point with band energies (4 atoms, 108 k-points, bands at 1 k-point): 73 s on 16 vCPUs (Intel Xeon).", "Together these used 40 vCPU-minutes."]}}